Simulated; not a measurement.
{"formula": "MgCrPuO6", "space_group": "P2_1/c", "property": "magnetic ground state among collinear orders", "method": {"name": "r²SCAN", "program": "dft", "known_error": "On compounds of Ce, Yb and the actinides in our tests, it told rightly whether a magnet has a net moment or is an antiferromagnet in 29 of 41, and gave moments to 30 of 43 that have no magnetic order."}, "notes": ["The moments are spins alone, and a site's is that within a sphere whose radius is about 0.4 of its atom's shortest bond.", "A label such as O2 counts that element's sites, in the structure's order.", "The values with spin–orbit coupling rest on a further run, with no atom moved and the spins started along c. All the others leave it out. A small change in an actinide's spin doesn't show that the coupling matters little.", "A partly filled 5f shell has several states in r²SCAN, and a calculation can end in one that is up to 0.1 eV per atom above the lowest, with another gap and another ranking of the magnetic orders. An order of the 5f electrons can distort a crystal far more here than it really does: in our tests it strained a cubic one by 3.5%.", "The moments on plutonium are the spins alone, without the orbital moment, which opposes the spin and is usually as large or larger. The real moments on plutonium, and their order, may be quite different, or they may vanish.", "r²SCAN puts the filled 5f levels of plutonium too high and the empty ones too low, so the real gap may be much wider than r²SCAN's, as it was by 1.5 to 2 eV in our tests of three dioxides."], "caution": "Some of these results are doubtful; see the notes after them.", "structure": {"cell": {"a": 4.957, "b": 9.1, "c": 9.523, "beta": 93.19}, "sites": [["Mg", "4e", 0.2478, 0.0866, 0.25], ["Cr", "4e", 0.252, 0.0527, 0.7505], ["Pu", "4e", 0.2514, 0.7498, 0.5006], ["O", "4e", 0.0206, 0.5916, 0.651], ["O", "4e", 0.0612, 0.2478, 0.121], ["O", "4e", 0.0766, 0.5704, 0.1367], ["O", "4e", 0.4274, 0.5703, 0.3635], ["O", "4e", 0.4356, 0.2486, 0.3773], ["O", "4e", 0.4777, 0.5926, 0.8495]], "relaxed_in": "r²SCAN", "starting_structure": "a calculated one from the Alexandria database"}, "values": {"magnetic_order": "antiferromagnetic", "kind_of_order_is_decided_in_this_method": false, "net_moment_μB_per_formula_unit": 0.0, "site_moments_μB": {"Cr": [0.83, -0.83], "Pu": [2.58, -2.58], "O2": [0.14, -0.14], "O5": [0.14, -0.14], "O6": [0.08, -0.08], "O1": [0.04, -0.04]}, "with_spin_orbit": {"sizes_of_spin_moments_μB": {"Cr": 0.84, "Pu": 2.42}}, "without_it_on_the_same_k_points": {"sizes_of_spin_moments_μB": {"Cr": 0.83, "Pu": 2.58}}}, "ground_state": {"method": "r²SCAN", "program": "dft", "energy_above_hull_meV_per_atom": 191}, "notes_on_the_results": {"notes": ["By their coarse meshes of k-points, the list's energies can be several meV off.", "The crystal's structure is within 0.1 Å of space group C2/c.", "The crystal's relaxation began in space group P-31c with 18 atoms in the primitive cell, and didn't keep that symmetry.", "The magnetic order is undecided, since the states that were compared may fill their orbitals differently. The values are for the one that ends lowest. Spins are parallel out to 3.77 Å, and opposed in all of the Cr–Pu pairs at 3.81 Å and in half at 3.96 Å. The spins form (100) layers 2.5 Å apart, two up and two down. The pairs that O bridges at over 140° are Cr–O–Pu at 3.96 Å (151°), half opposed.", "This is the lowest state found from 21 collinear starts. The list's distances and energies, per Cr or Pu atom, are from rougher runs with fewer k-points, on one structure from earlier in the search, far from the final one. With the two compared states relaxed and with the full k-points, this state lies 104 meV per Cr or Pu atom below parallel spins. The list leaves out further states, from +112 up.", "This order ends lower than in the list, after a relaxation that strains the crystal by up to 4.7% and shifts atoms by up to 0.27 Å.", "This order drops a symmetry axis through the Cr ions, whose partly filled d level can then take a filling of its orbitals that parallel spins may have missed. So its difference from parallel spins may not be a coupling of the spins, and the order is in doubt.", "The ground state's band edges weren't searched for again with spin–orbit coupling, so its gap with that may be too wide."]}}